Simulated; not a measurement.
{"formula": "SrCa2Si3O9", "space_group": "P-1", "property": "electric field gradients and quadrupole couplings", "method": {"name": "r²SCAN", "program": "dft", "known_error": "In our tests on 74 crystals, 83 quadrupole couplings of various elements lay typically 10% from the measured ones, and within 25% four times in five, though small ones can be far off."}, "notes": ["The gradients are for atoms at rest. Vzz is the tensor's principal value of largest size. A coupling is the size of eQVzz/h, for the isotope's tabulated quadrupole moment Q (Stone, IAEA, INDC(NDS)-0833, 2021). A site's number counts its element's sites in the structure's order.", "The remaining notes are on the crystal's structure and ground state.", "The gap in r²SCAN is typically 20 to 30% too narrow, by our tests."], "caution": "Some of these results are doubtful; see the notes after them.", "values": {"sites": {"Sr": {"Vzz_1e21_V_per_m2": 10.5, "asymmetry": 0.75, "isotope": "87Sr", "quadrupole_coupling_size_MHz": 77.3, "highest_NQR_line_MHz": 12.3}, "Ca1": {"Vzz_1e21_V_per_m2": 3.46, "asymmetry": 0.67, "isotope": "43Ca", "quadrupole_coupling_size_MHz": 3.41, "highest_NQR_line_MHz": 0.697}, "Ca2": {"Vzz_1e21_V_per_m2": 2.81, "asymmetry": 0.68, "isotope": "43Ca", "quadrupole_coupling_size_MHz": 2.77, "highest_NQR_line_MHz": 0.566}, "Si1": {"Vzz_1e21_V_per_m2": 3.73, "asymmetry": 0.76}, "Si2": {"Vzz_1e21_V_per_m2": -4.63, "asymmetry": 0.93}, "Si3": {"Vzz_1e21_V_per_m2": 3.68, "asymmetry": 0.54}, "O1": {"Vzz_1e21_V_per_m2": 7.07, "asymmetry": 0.63, "Vzz_axis": "at 27° to its shortest bond (to Si)", "isotope": "17O", "quadrupole_coupling_size_MHz": 4.38, "highest_NQR_line_MHz": 1.23}, "O2": {"Vzz_1e21_V_per_m2": 6.5, "asymmetry": 0.64, "Vzz_axis": "at 28° to its shortest bond (to Si)", "isotope": "17O", "quadrupole_coupling_size_MHz": 4.02, "highest_NQR_line_MHz": 1.13}, "O3": {"Vzz_1e21_V_per_m2": 4.46, "asymmetry": 0.09, "Vzz_axis": "towards a neighbouring Si", "isotope": "17O", "quadrupole_coupling_size_MHz": 2.76, "highest_NQR_line_MHz": 0.828}, "O4": {"Vzz_1e21_V_per_m2": 4.05, "asymmetry": 0.56, "Vzz_axis": "towards a neighbouring Si", "isotope": "17O", "quadrupole_coupling_size_MHz": 2.51, "highest_NQR_line_MHz": 0.714}, "O5": {"Vzz_1e21_V_per_m2": 4.06, "asymmetry": 0.2, "Vzz_axis": "towards a neighbouring Si", "isotope": "17O", "quadrupole_coupling_size_MHz": 2.51, "highest_NQR_line_MHz": 0.748}, "O6": {"Vzz_1e21_V_per_m2": 6.76, "asymmetry": 0.81, "Vzz_axis": "at 29° to its shortest bond (to Si)", "isotope": "17O", "quadrupole_coupling_size_MHz": 4.19, "highest_NQR_line_MHz": 1.14}, "O7": {"Vzz_1e21_V_per_m2": 3.61, "asymmetry": 0.23, "Vzz_axis": "towards a neighbouring Si", "isotope": "17O", "quadrupole_coupling_size_MHz": 2.23, "highest_NQR_line_MHz": 0.663}, "O8": {"Vzz_1e21_V_per_m2": 4.2, "asymmetry": 0.06, "Vzz_axis": "towards a neighbouring Si", "isotope": "17O", "quadrupole_coupling_size_MHz": 2.6, "highest_NQR_line_MHz": 0.779}, "O9": {"Vzz_1e21_V_per_m2": 4.08, "asymmetry": 0.12, "Vzz_axis": "towards a neighbouring Si", "isotope": "17O", "quadrupole_coupling_size_MHz": 2.53, "highest_NQR_line_MHz": 0.756}}}, "structure": {"cell": {"a": 6.666, "b": 6.673, "c": 9.422, "alpha": 83.03, "beta": 70.14, "gamma": 77.1}, "sites": [["Sr", "2i", 0.1993, 0.0722, 0.1471], ["Ca", "2i", 0.2593, 0.7313, 0.5048], ["Ca", "2i", 0.4387, 0.5647, 0.8302], ["Si", "2i", 0.0159, 0.5566, 0.1963], ["Si", "2i", 0.2185, 0.2298, 0.5177], ["Si", "2i", 0.3457, 0.0959, 0.786], ["O", "2i", 0.007, 0.6428, 0.3583], ["O", "2i", 0.103, 0.2322, 0.8823], ["O", "2i", 0.1262, 0.6205, 0.7648], ["O", "2i", 0.142, 0.1235, 0.4086], ["O", "2i", 0.2592, 0.4767, 0.0918], ["O", "2i", 0.3049, 0.0412, 0.6322], ["O", "2i", 0.3952, 0.8999, 0.8927], ["O", "2i", 0.3944, 0.3729, 0.4435], ["O", "2i", 0.4697, 0.7695, 0.2521]], "relaxed_in": "r²SCAN", "starting_structure": "a guess, made by putting other elements into another crystal's structure, and relaxing or resizing it with learned potentials"}, "ground_state": {"method": "r²SCAN", "program": "dft", "energy_above_hull_meV_per_atom": 2, "magnetic_order": "none"}, "notes_on_the_results": {"notes": ["By Löwdin's projections, O1's p orbital along the axis of Vzz holds 1.60 electrons, and the two across it 1.78 each on average; O2's p orbital along the axis of Vzz holds 1.60 electrons, and the two across it 1.78 each on average; O6's p orbital along the axis of Vzz holds 1.60 electrons, and the two across it 1.78 each on average. These counts move charge from anions to cations, so they compare only between sites with like neighbours, and to about 0.03 electron. In our tests an imbalance of under 0.2 electron followed the gradient poorly.", "Where the asymmetry is near 1, Vzz's sign and axis say little."]}, "run_times": {"this_property": ["r²SCAN single point with electric field gradients (30 atoms, 120 k-points): 17 s on 16 vCPUs (AMD EPYC).", "r²SCAN single point (30 atoms, 120 k-points): 27 s on 16 vCPUs (AMD EPYC).", "Together these used 12 vCPU-minutes."]}}